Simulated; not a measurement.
{"formula": "BiInO3", "space_group": "C2/c", "property": "surface energy and band edges", "of": {"face": "(1 1 0)", "termination": "half a plane of In, with O at 0.63 Å beneath it as cut"}, "method": {"name": "r²SCAN on a slab, with HSE06 for the band edges that are marked so", "program": "dft", "known_error": "In our tests on ten faces, ionisation energies were on average 0.4 eV off in HSE06 and 0.8 in r²SCAN, and up to 1.1 and 1.7 too low (MgO), and seven faces' affinities 0.3 and 0.4 eV off on average, and up to 0.9 and 1.2; the surface energy is untested."}, "notes": ["The band edges are the crystal's own, and leave out the face's states in the gap.", "The cut leaves half of one plane on each side, and a face that ends in a whole plane can have very different values.", "The slab is bare and stoichiometric. A learned potential (PET-OMat) chose its cut and starting positions, from which r²SCAN relaxed it, with its middle held. A reconstruction may have been missed.", "The remaining notes are on the crystal's structure and ground state.", "With spin–orbit coupling a gap in r²SCAN is usually too narrow, so it needn't be nearer the real one than the gap without."], "caution": "Some of these results are doubtful; see the notes after them.", "values": {"surface_energy_J_per_m2": 1.06, "ionisation_energy_eV": 5.99, "electron_affinity_eV": 2.55, "ionisation_energy_hse06_eV": 6.48, "electron_affinity_hse06_eV": 2.31, "gap_at_face_eV": 2.26, "filled_surface_states_above_valence_top_eV": 0.23, "empty_surface_states_below_conduction_bottom_eV": 0.96, "tensile_surface_stress_averaged_over_directions_N_per_m": -0.2, "outer_atoms_move_out_from_slab_middle_A": {"In": -0.57}}, "structure": {"cell": {"a": 10.071, "b": 5.975, "c": 10.284, "beta": 108.75}, "sites": [["Bi", "8f", 0.1358, 0.1796, 0.6345], ["In", "4c", 0.25, 0.25, 0], ["In", "4e", 0, 0.2477, 0.25], ["O", "8f", 0.0799, 0.1714, 0.081], ["O", "8f", 0.1489, 0.0361, 0.8307], ["O", "8f", 0.1651, 0.4586, 0.3674]], "relaxed_in": "r²SCAN", "starting_structure": "a calculated one from the Alexandria database", "slab": {"atoms": 160, "thickness_A": 20.3, "surface_cell": {"a": 10.33, "b": 11.71, "gamma": 73.0}}}, "ground_state": {"method": "r²SCAN", "program": "dft", "energy_above_hull_meV_per_atom": 30, "magnetic_order": "none"}, "notes_on_the_results": {"notes": ["Relaxing forms new Bi–O bonds of 2.22 Å in place of severed ones.", "It moves O atoms by up to 1.1 Å, so the values are of a face that has rearranged, and may no longer end as it was cut.", "The cut breaks 8.6 In–O (2.13 to 2.21 Å) bonds per nm², besides 3.5 Bi–O (2.98 Å) contacts, for the two new faces together.", "The values leave out spin–orbit coupling, which takes the crystal's gap from 3.44 to 3.21 eV, and can move both band edges.", "The remaining notes are on the crystal's structure and ground state.", "The crystal's relaxation began in space group Cc with 20 atoms in the primitive cell, and ended within 0.03 Å of the higher symmetry of space group C2/c.", "Without spin–orbit coupling, a wide gap in r²SCAN of an oxide of Bi is typically within about 10% of the measured edge of absorption."]}, "run_times": {"this_property": ["The learned potential PET-OMat, first guess at the structure, which DFT may not use (20 atoms): 9 s on 4 vCPUs (AMD EPYC).", "The learned potential PET-OMat, screening and relaxations of candidate slabs, 4 runs: from 4.2 min (at most 200 atoms, 1 face) to 13 min (at most 128 atoms, 15 faces) on 16 vCPUs (AMD EPYC), summing to 27 min.", "r²SCAN relaxation in a fixed cell, 9 runs (cell with vacuum): from 27 s (60 atoms, 6 k-points, 7 steps) to 5.6 min (160 atoms, 4 k-points, 7 steps) on 16 vCPUs, summing to 16 min.", "r²SCAN single point, 17 runs: from 11 s (60 atoms, 6 k-points, cell with vacuum) to 17 min (80 atoms, 60 k-points, cell with vacuum) on 16 vCPUs, summing to 32 min.", "r²SCAN single point, 4 runs: from 26 s (20 atoms, 40 k-points) to 39 s (40 atoms, 20 k-points) on 4 vCPUs (Intel Xeon), summing to 2.2 min.", "r²SCAN single point with band energies, 4 runs (cell with vacuum): from 87 s (100 atoms, 8 k-points, bands at 22 k-points) to 3.5 min (160 atoms, 4 k-points, bands at 14 k-points) on 16 vCPUs, summing to 10 min.", "r²SCAN single point with band energies, 2 runs (20 atoms, 24 k-points, bands at 1 k-point): 18 s each on 4 vCPUs (Intel Xeon).", "HSE06 single point with band energies (20 atoms, 24 k-points, bands at 5 k-points): 32 s on 16 vCPUs (AMD EPYC).", "HSE06 single point, 4 runs (cell with vacuum): from 99 s (60 atoms, 6 k-points) to 5.5 min (120 atoms, 4 k-points) on 16 vCPUs, summing to 13 min.", "Together these used 26 vCPU-hours.", "These runs were for 6 cuts of its faces together."]}}